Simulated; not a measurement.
{"formula": "Ba3Au4Zn7", "space_group": "C2/m", "property": "orbital make-up of the electronic states", "method": {"name": "r²SCAN, with Löwdin's projections of the states", "program": "our DFT code", "known_error": "In our tests on 61 crystals, our DFT code and VASP agreed within 0.05 eV on a centre and 1 point on a share nine times in ten, but another choice of orbitals often changes a share by 10 to 60% of itself, and typically moves a centre by 0.1 eV, or by 0.3 for an early metal's d and 0.7 for a metal's p."}, "notes": ["Our DFT code projects the states on free atoms' orbitals, made orthogonal by Löwdin's method, and our own script averages over energy, so counts and shares are approximate.", "A shell's centre is the mean energy of the middle 80% of its filled states, over all its element's atoms, and its marks are the means around their 10% and 90% points. Its count includes its share of the bonds, so a formally empty shell has one too.", "In our tests against measurement (in arXiv:1505.05245 and arXiv:2007.11150), r²SCAN put the d states of Zn and Cd 1.6 to 3.2 eV too high.", "Energies are from the Fermi level, and states are counted down to −12 eV, or −17 for Ba 5p and Zn 3d. A shell may have gaps between its marks, so its centre is a mean and needn't be a level. Weight in a distant band can pull a mark far out, and the centre too.", "Densities of states are of both spins, and are converged to about 5%, except beside narrow peaks and in dips. Those at the Fermi level are averaged over about 0.1 eV, so beside a steep edge they take in its tail.", "The empty d shell of Ba is projected on for the shares, and not for the counts.", "The d shell of Ba is wide enough to take in part of the neighbours' states, so its weight at the Fermi level can be too high.", "These states are calculated without spin–orbit coupling, which would split Au 5d and Ba 5p."], "caution": "Some of these results are doubtful; see the notes after them.", "values": {"filled_shells": {"Ba 5p": {"electrons_per_atom": 6.0, "centre_eV": -13.74, "lower_mark_eV": -14.0, "upper_mark_eV": -13.2}, "Au 5d": {"electrons_per_atom": 9.8, "centre_eV": -4.73, "lower_mark_eV": -5.7, "upper_mark_eV": -4.2}, "Zn 3d": {"electrons_per_atom": 10.0, "centre_eV": -7.46, "lower_mark_eV": -7.9, "upper_mark_eV": -7.0}}, "states_at_the_fermi_level_per_eV_per_atom": 0.44, "mean_states_per_eV_per_atom_in_ranges_from_the_fermi_level": {"−1.5 to 0 eV": 0.34, "−0.3 to 0 eV": 0.45, "0 to 0.3 eV": 0.39, "0 to 1.5 eV": 0.45}, "shares_at_the_fermi_level_percent": {"Ba 5d": 33, "Au 5d": 3, "Zn 3d": 1, "the rest": 63}, "states_at_the_fermi_level_per_eV_per_atom_of_its_element": {"Ba 5d": 0.67, "Au 5d": 0.049, "Zn 3d": 0.005}}, "structure": {"cell": {"a": 17.125, "b": 4.397, "c": 9.678, "beta": 119.83}, "sites": [["Ba", "2a", 0, 0, 0], ["Ba", "4i", 0.2919, 0, 0.3205], ["Au", "4i", 0.1233, 0, 0.8296], ["Au", "4i", 0.3673, 0, 0.7378], ["Zn", "2c", 0, 0, 0.5], ["Zn", "4i", 0.0988, 0, 0.3804], ["Zn", "4i", 0.3252, 0, 0.9891], ["Zn", "4i", 0.4909, 0, 0.3218]], "relaxed_in": "r²SCAN", "starting_structure": "a calculated one from the Alexandria database"}, "ground_state": {"method": "r²SCAN", "program": "our DFT code", "energy_above_hull_meV_per_atom": 64, "magnetic_order": "none"}, "notes_on_the_results": {"notes": ["Within 1.5 eV of the Fermi level the density of states, per eV and atom and averaged over about 0.1 eV, is highest (0.56) at the upper end of that range. Within 1.5 eV of the Fermi level it is lowest (0.25) at −1.10 eV.", "The rest of the states lies in shells that aren't named, such as most elements' outer s, or in no orbital, as between the atoms. At the Fermi level it is so large that the named shells are a poor description. Most metals' empty p shells aren't projected on, so their neighbours' counts and shares take in part of that weight."]}, "run_times": {"this_property": ["Our DFT code, r²SCAN single point with density of states, 2 runs (14 atoms, 9×9×9 k-mesh, 16×16×16 k-mesh for the density of states): 6.7 to 8.3 min each on 16 vCPUs (Intel Xeon).", "Of these, the runs added for the analysis of the shells (methods run: r²SCAN) used 2.2 vCPU-hours.", "Of these, the runs added for the analysis of the Fermi level (methods run: r²SCAN) used 1.8 vCPU-hours.", "A calculation may also rest on runs that weren't added for it."]}}